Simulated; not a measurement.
{"formula": "La6RhAu3", "space_group": "P2_1/c", "property": "plasma frequency and Fermi velocity", "method": {"name": "r²SCAN", "program": "The DFT code and BoltzTraP2 26.3.1", "known_error": "In our tests on 28 metals, its plasma frequencies missed the measured ones by 13% in the median and were mostly too high, most of all in the magnets Fe and FeSn, at 1.7 and 2.6 times the measured."}, "notes": ["BoltzTraP2 interpolated the bands from 5406 irreducible k-points. The sums over the Fermi surface are at 300 K, without spin–orbit coupling. The plasma frequency is Drude's, unscreened. All electrons are taken to have one mean free path λ, which isn't calculated. Correlations that make electrons heavier are left out."], "values": {"plasma_frequency_eV": 1.64, "rms_fermi_velocity_1e5_m_per_s": 1.84, "resistivity_times_mean_free_path_1e-16_ohm_m2": 36.9, "lowest_plasma_frequency_eV": 1.42, "highest_plasma_frequency_eV": 1.93, "resistivity_times_mean_free_path_along_best_axis_1e-16_ohm_m2": 29.3, "resistivity_times_mean_free_path_along_worst_axis_1e-16_ohm_m2": 45.8}, "structure": {"cell": {"a": 7.461, "b": 7.823, "c": 12.598, "beta": 120.85}, "sites": [["La", "4e", 0.0837, 0.055, 0.2467], ["La", "4e", 0.239, 0.6835, 0.0854], ["La", "4e", 0.3681, 0.1746, 0.0667], ["Rh", "2a", 0, 0, 0], ["Au", "2d", 0.5, 0, 0.5], ["Au", "4e", 0.3233, 0.1106, 0.7751]], "relaxed_in": "r²SCAN", "starting_structure": "a calculated one from the Alexandria database"}, "ground_state": {"method": "r²SCAN", "program": "dft", "energy_above_hull_meV_per_atom": 76, "magnetic_order": "none"}, "notes_on_the_results": {"notes": ["The plasma frequency is 1.93 eV at 5° from a, 1.54 at 5° from the normal to the ab plane and 1.42 along b, with a root mean square of 1.64. On their own k-mesh, these sums have 0.96 states per eV and atom at the Fermi level.", "The resistivity times λ is 29.3 × 10⁻¹⁶ Ω m² at 7° from a, 39.7 at 7° from the normal to the ab plane and 45.8 along b, with a harmonic mean of 36.9."]}, "run_times": {"this_property": ["r²SCAN single point with band energies, 16 runs (20 atoms, 80 k-points): from 44 s (bands at 40 k-points) to 4.8 min (bands at 1,081 k-points) on 16 vCPUs (Intel Xeon), summing to 52 min.", "BoltzTraP2, band interpolation and Boltzmann transport, 5 runs (20 atoms, 13 bands): from 2 s (40 irreducible k-points) to 29 s (1,932 irreducible k-points) on 4 vCPUs (AMD EPYC), summing to 43 s.", "BoltzTraP2, band interpolation and Boltzmann transport (20 atoms, 13 bands, 5,406 irreducible k-points): 84 s on 32 vCPUs (AMD EPYC).", "Together these used 15 vCPU-hours."]}}